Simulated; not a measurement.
{"formula": "SrLaMgNbO6", "space_group": "I-4", "property": "electric field gradients and quadrupole couplings", "method": {"name": "r²SCAN", "program": "dft", "known_error": "In our tests on 74 crystals, 83 quadrupole couplings of various elements lay typically 10% from the measured ones, and within 25% four times in five, though small ones can be far off."}, "notes": ["The gradients are for atoms at rest. Vzz is the tensor's principal value of largest size. A coupling is the size of eQVzz/h, for the isotope's tabulated quadrupole moment Q (Stone, IAEA, INDC(NDS)-0833, 2021). A site's number counts its element's sites in the structure's order.", "The remaining notes are on the crystal's structure and ground state.", "In a wide-gap oxide of Ti, V, Nb, Ta, Mo or W, the gap in r²SCAN is typically 0 to 15% below the measured edge of absorption, by our tests."], "structure": {"cell": {"a": 5.595, "c": 8.054}, "sites": [["Sr", "2a", 0, 0, 0], ["La", "2b", 0, 0, 0.5], ["Mg", "2c", 0, 0.5, 0.25], ["Nb", "2d", 0, 0.5, 0.75], ["O", "4f", 0, 0.5, 0.5041], ["O", "8g", 0.1883, 0.1996, 0.7405]], "relaxed_in": "r²SCAN", "starting_structure": "a calculated one from the Alexandria database"}, "values": {"sites": {"Sr": {"Vzz_1e21_V_per_m2": -6.35, "asymmetry": 0.0, "isotope": "87Sr", "quadrupole_coupling_size_MHz": 46.8, "highest_NQR_line_MHz": 7.8}, "La": {"Vzz_1e21_V_per_m2": -18.8, "asymmetry": 0.0, "isotope": "139La", "quadrupole_coupling_size_MHz": 93.5, "highest_NQR_line_MHz": 20.0}, "Mg": {"Vzz_1e21_V_per_m2": -0.33, "asymmetry": 0.0, "isotope": "25Mg", "quadrupole_coupling_size_MHz": 1.6, "highest_NQR_line_MHz": 0.479}, "Nb": {"Vzz_1e21_V_per_m2": -0.55, "asymmetry": 0.0, "Vzz_axis": "along c (towards a neighbouring O)", "isotope": "93Nb", "quadrupole_coupling_size_MHz": 4.28, "highest_NQR_line_MHz": 0.714}, "O1": {"Vzz_1e21_V_per_m2": 1.88, "asymmetry": 0.74, "isotope": "17O", "quadrupole_coupling_size_MHz": 1.17, "highest_NQR_line_MHz": 0.322}, "O2": {"Vzz_1e21_V_per_m2": 1.24, "asymmetry": 0.26, "isotope": "17O", "quadrupole_coupling_size_MHz": 0.768, "highest_NQR_line_MHz": 0.227}}}, "ground_state": {"method": "r²SCAN", "program": "dft", "energy_above_hull_meV_per_atom": 1, "magnetic_order": "none"}, "notes_on_the_results": {"notes": ["By Löwdin's projections, Nb's d orbitals hold 3.09 electrons, and dxy + dx²−y² − (dxz + dyz)/2 − dz² is +0.01, with z along the axis of Vzz. These counts move charge from anions to cations, so they compare only between sites with like neighbours, and to about 0.03 electron. A positive imbalance makes Vzz more positive, but uneven p orbitals, which aren't counted, often outweigh it."]}, "run_times": {"this_property": ["r²SCAN single point with electric field gradients (10 atoms, 300 k-points): 10 s on 4 vCPUs (AMD EPYC).", "r²SCAN single point (10 atoms, 300 k-points): 14 s on 4 vCPUs (AMD EPYC).", "Together these used 96 vCPU-seconds."]}}